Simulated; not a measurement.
{"formula": "KNa2YSi6O15", "space_group": "Imma", "property": "effective masses", "method": {"name": "r²SCAN without spin–orbit coupling or phonons, as the bare bands' conductivity masses, averaged over each edge's carriers at 300 K", "program": "The DFT code and BoltzTraP2 26.3.1", "known_error": "We have no test on bands as narrow as its holes', whose masses depend strongly on the functional, and whose real carriers often hop as small polarons, while in our tests the electrons' masses of 12 semiconductors were 8% off HSE06's."}, "notes": ["A carrier's mass is the harmonic mean over directions.", "The distance to the next band is the least at one k-point, among the states within 0.1 eV of the edge.", "Values are capped at 50 mₑ. A heavier mass is only rough, and the interpolation's noise can make it far too light.", "Coordinates of k are in the reciprocal axes of the conventional cell.", "The remaining notes are on the crystal's structure and ground state.", "The gap in r²SCAN is typically 20 to 30% too narrow, by our tests."], "structure": {"cell": {"a": 8.567, "b": 14.973, "c": 10.611}, "sites": [["K", "4e", 0, 0.25, 0.1803], ["Na", "8g", 0.25, 0.508, 0.25], ["Y", "4a", 0, 0, 0], ["Si", "8h", 0, 0.15, 0.7154], ["Si", "16j", 0.1722, 0.1456, 0.4686], ["O", "4e", 0, 0.25, 0.7749], ["O", "8h", 0, 0.0724, 0.8163], ["O", "8h", 0, 0.1202, 0.408], ["O", "8i", 0.2043, 0.25, 0.429], ["O", "16j", 0.1526, 0.1391, 0.6218], ["O", "16j", 0.1906, 0.0862, 0.0847]], "relaxed_in": "r²SCAN", "starting_structure": "a calculated one from the Materials Project"}, "values": {"electron_mass_mₑ": 0.51, "electron_masses_by_direction_mₑ": {"along b": 0.51, "along c": 0.51, "along a": 0.52}, "electron_density_of_states_mass_mₑ": 0.51, "effective_density_of_conduction_states_at_300_K_per_cm3": 9.1e+18, "conduction_bottom_at": "Γ", "distance_to_the_next_conduction_band_eV": 1.77, "hole_mass_mₑ": 3.4, "hole_masses_by_direction_mₑ": {"along b": 2.2, "along a": 2.4, "along c": "over 50"}, "hole_density_of_states_mass_mₑ": 6.5, "effective_density_of_valence_states_at_300_K_per_cm3": 4.2e+20, "valence_top_at": "near k = (0.46, 0, 0)", "distance_to_the_next_valence_band_eV": 0.0}, "ground_state": {"method": "r²SCAN", "program": "dft", "energy_above_hull_meV_per_atom": 0, "magnetic_order": "none"}, "notes_on_the_results": {"notes": ["Holes, whose edge lies at a point near k = (0.46, 0, 0): 2.18 mₑ along b, 2.44 along a and 160 along c, with a harmonic mean of 3.43. Their density-of-states mass, with all bands and valleys, is 6.54 mₑ. At the edge's own wavevector, the next band lies 0.23 eV lower. Among the states within 0.1 eV of the edge, that vertical distance falls to zero."]}, "run_times": {"this_property": ["r²SCAN single point with band energies, 6 runs (50 atoms, 16 k-points): from 15 s (bands at 18 k-points) to 2.5 min (bands at 320 k-points) on 16 vCPUs (AMD EPYC), summing to 7.1 min.", "BoltzTraP2, band interpolation and Boltzmann transport (50 atoms, 10 bands, 382 irreducible k-points): 10 s on 4 vCPUs (AMD EPYC).", "Together these used 1.9 vCPU-hours."]}}